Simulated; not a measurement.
{"formula": "Fe2V2O7", "space_group": "C2/m", "property": "electric field gradients and quadrupole couplings", "method": {"name": "r²SCAN+U (U = 2.5 eV on Fe and 1 eV on V)", "program": "dft", "known_error": "In our tests on 74 crystals, none a known magnet or with a U, 83 quadrupole couplings lay typically 10% from the measured ones, but small ones can be far off, and in four salts with nearly degenerate d orbitals Fe's Mössbauer splittings were mostly 1.6 to 3 times too large."}, "notes": ["The gradients are for atoms at rest. Vzz is the tensor's principal value of largest size. A coupling is the size of eQVzz/h, for the isotope's tabulated quadrupole moment Q (Stone, IAEA, INDC(NDS)-0833, 2021). A site's number counts its element's sites in the structure's order.", "The gradients are those of the magnetic state, whose order, uneven filling of the orbitals or slight distortion can give a site a gradient or an asymmetry that the structure's symmetry forbids. Where it makes a site's atoms differ, the largest is given. An NQR line leaves out the hyperfine field of that order, which would split it.", "The remaining notes are on the crystal's structure and ground state.", "In our tests on oxides, the gap in r²SCAN with a U missed measured ones by 0.5 eV on average, and was about as often too wide as too narrow.", "r²SCAN+U can choose the wrong magnetic order, or give one to a crystal that really has none."], "caution": "The crystal's structure or ground state is in some doubt; see the notes after the results.", "values": {"sites": {"Fe": {"Vzz_1e21_V_per_m2": 18.4, "asymmetry": 0.24}, "V": {"Vzz_1e21_V_per_m2": 6.91, "asymmetry": 0.26, "Vzz_axis": "towards a neighbouring O", "isotope": "51V", "quadrupole_coupling_size_MHz": 8.69, "highest_NQR_line_MHz": 1.85}, "O1": {"Vzz_1e21_V_per_m2": 3.99, "asymmetry": 0.02, "isotope": "17O", "quadrupole_coupling_size_MHz": 2.47, "highest_NQR_line_MHz": 0.742}, "O2": {"Vzz_1e21_V_per_m2": 2.54, "asymmetry": 0.08, "isotope": "17O", "quadrupole_coupling_size_MHz": 1.57, "highest_NQR_line_MHz": 0.47}, "O3": {"Vzz_1e21_V_per_m2": -3.38, "asymmetry": 0.57, "isotope": "17O", "quadrupole_coupling_size_MHz": 2.09, "highest_NQR_line_MHz": 0.594}}}, "structure": {"cell": {"a": 6.408, "b": 8.749, "c": 4.922, "beta": 101.19}, "sites": [["Fe", "4g", 0, 0.3108, 0], ["V", "4i", 0.247, 0, 0.3979], ["O", "2c", 0, 0, 0.5], ["O", "4i", 0.4163, 0, 0.7199], ["O", "8j", 0.2367, 0.1638, 0.2062]], "relaxed_in": "r²SCAN+U (U = 2.5 eV on Fe and 1 eV on V)", "starting_structure": "a calculated one from the Open Quantum Materials Database"}, "ground_state": {"method": "r²SCAN+U", "program": "dft", "energy_above_hull_meV_per_atom": 33, "magnetic_order": "antiferromagnetic"}, "notes_on_the_results": {"notes": ["By Löwdin's projections, V's d orbitals hold 3.20 electrons, and dxy + dx²−y² − (dxz + dyz)/2 − dz² is +0.20, with z along the axis of Vzz. These counts move charge from anions to cations, so they compare only between sites with like neighbours, and to about 0.03 electron. A positive imbalance makes Vzz more positive, but uneven p orbitals, which aren't counted, often outweigh it.", "The remaining notes are on the crystal's structure and ground state.", "The electrons with a U may settle in several states, and this is the lowest that a search found in this cell."]}, "run_times": {"this_property": ["r²SCAN+U single point with electric field gradients (22 atoms, 144 k-points, spin-polarised): 21 s on 16 vCPUs (AMD EPYC).", "r²SCAN+U single point (22 atoms, 144 k-points, spin-polarised): 32 s on 16 vCPUs (AMD EPYC).", "Together these used 14 vCPU-minutes."]}}